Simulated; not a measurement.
{"material": "amorphous SiO₂/largely crystalline HfO₂ with an oxide layer of 75% Ta and 25% Nb", "family": "dipole layers between amorphous silica and largely crystalline hafnia", "design": {"dopant": "Ta", "codopant": "Nb", "share": 25}, "added_cations_1e14_per_cm2": {"Nb": 1.81, "Ta": 5.44}, "method": "Learned potentials made this structure. NEP89 quenched the two films, and PET-MAD relaxed them, and then, with every mass set to 25 u, melted the middle of the stack at 5000 K, held it at 3200 K for 4.5 ps, cooled it to 1400 K in 9 ps and then to 100 K, and relaxed it. r²SCAN at 500 eV (PAW, Γ point, dipole correction) then relaxed it for up to 12 steps, towards 0.12 eV/Å. Atoms tagged 0 stayed where the potentials put them, and those tagged 2 moved as one body. The undoped stacks' and crystalline oxides' values were calculated beforehand in the DFT code, with the same PAW files. A threshold shift is the vacuum step of a blank, which is the same stack with a layer of HfO₂, less this stack's.", "check_against_measurements": "This method missed its check: for six elements, differences between mean shifts were 0.32 V off, where 0.25 was allowed and predicting no change gives 0.44. That supports a large change's direction, and not its size. The other quantities are unchecked. No measured shift was compared for Nb.", "limits": "There is no silicon channel, gate metal or fixed charge, and the layer was put at the interface by hand. The potentials have no explicit long-range electrostatics. PET-MAD's energies favour large dipoles more than r²SCAN's do, so it probably exaggerates differences between layers. The slab's free faces can set its gap. The melt's height is fixed by an assumed volume for each oxide, which the added thickness mostly repeats.", "note": "This is one small glass. Its step scatters from glass to glass by 0.6 to 1.2 V, depending on the layer, so only the mean of many is a prediction. A state's shares are as the DFT code divides it among the atoms, and another division would give other shares.", "zero_of_the_shifts": "The blank only adds HfO₂ to HfO₂, which should shift nothing, yet its vacuum step lies 0.26 ± 0.05 V from that of the stack with no layer, for an unknown cause. So the zero of these shifts is unsure by about that much, and those from the blank were mostly more negative than the measured ones. This layer's mean shift is negative from the blank and positive from the stack with no layer, so the calculation doesn't show which way it moves a threshold.", "threshold_shift_of_all_cells_V": {"mean": -0.196, "standard_error": 0.076, "cells": 127, "mean_from_the_stack_with_no_layer": 0.067}, "r2SCAN": {"vacuum_step_hafnia_less_silica_eV": -1.516, "slab_gap_eV": 3.146, "highest_filled_state_shares": {"Si": 0.0, "O": 0.96, "Hf": 0.04, "Nb": 0.0, "Ta": 0.0}, "lowest_empty_state_shares": {"Si": 0.01, "O": 0.32, "Hf": 0.02, "Nb": 0.57, "Ta": 0.08}, "threshold_shift_V": -0.325, "largest_force_left_eV_per_angstrom": 0.113, "dopants": {"Nb": {"effective_coordination_number": 5.28, "oxygen_bond_angstrom": 1.966, "share_of_its_oxygens_on_Si": 0.25, "share_of_its_oxygens_on_Hf": 0.5}, "Ta": {"effective_coordination_number": 4.9, "oxygen_bond_angstrom": 1.932, "share_of_its_oxygens_on_Si": 0.12, "share_of_its_oxygens_on_Hf": 0.68}}, "Si_O_Si_bridges": 44, "oxygens_on_one_Si": 8, "O_O_bonds": 0}, "structure_from_the_learned_potentials": {"cell_angstrom": [10.5, 10.5, 30.0], "elements": "Si O O O O Si Si O O O Si O Si O O Si Si O Si Si O O O O O O O Si O O Si O O O O O O O Si O Si Si O O Si O Si O O O O Si O O O O Si O O O Si O O Si O O Si O O Si Si Si O O O O Hf O O Hf Hf O O O O O Hf O O O O O Hf O O O Hf O O O O O O Hf O O Hf Hf Hf O O O O O Hf O O Hf Hf Hf O O Hf O O Hf O O O O Hf Hf O O Hf O Hf O Hf Hf O Hf Hf O O O O O O Nb Ta Ta O O O O Ta O Ta O O O O Ta O O Ta Nb O O O O", "tags": "1111101001001000110101010100110100111100100110101001001000011110010110111121112112111211121211222122111121221212211111122222212121221122221222221111111111111111111111111111", "positions_angstrom": [[9.344, 0.95, 14.552], [7.031, 9.145, 12.051], [2.037, 8.653, 11.622], [9.923, 9.491, 11.69], [7.497, 4.955, 12.65], [1.683, 9.349, 6.029], [9.134, 6.926, 9.692], [3.358, 4.165, 8.625], [4.925, 0.256, 5.786], [8.365, 8.29, 10.035], [9.61, 0.079, 6.213], [5.833, 0.377, 8.253], [4.131, 2.836, 11.414], [0.012, 7.313, 8.905], [5.95, 8.423, 5.457], [5.747, 9.278, 8.523], [8.595, 1.873, 10.077], [3.328, 4.2, 11.592], [7.364, 8.308, 6.301], [7.036, 3.43, 12.284], [2.105, 6.207, 7.872], [1.496, 7.214, 15.012], [8.967, 1.576, 6.035], [0.903, 3.493, 12.284], [4.511, 8.769, 7.578], [5.474, 8.834, 10.011], [7.072, 8.589, 7.884], [4.584, 9.181, 5.984], [8.036, 0.387, 10.43], [3.874, 2.05, 12.824], [1.116, 0.447, 8.334], [5.662, 3.288, 11.43], [8.209, 4.13, 6.725], [3.106, 8.949, 5.306], [6.149, 6.824, 14.932], [2.051, 6.175, 12.342], [8.051, 2.964, 11.117], [4.722, 10.26, 12.096], [8.014, 2.541, 6.957], [8.266, 6.064, 8.626], [8.382, 9.466, 11.114], [0.682, 6.831, 7.5], [0.907, 7.991, 6.422], [1.317, 0.753, 12.108], [5.453, 8.923, 11.605], [1.533, 2.036, 8.319], [0.264, 2.009, 12.025], [8.243, 2.182, 8.529], [1.397, 4.954, 10.101], [2.145, 10.183, 7.341], [6.48, 2.259, 6.549], [0.997, 9.858, 11.304], [10.131, 0.107, 7.771], [10.202, 5.732, 6.844], [5.841, 6.61, 17.859], [7.892, 6.78, 6.132], [8.597, 5.654, 7.076], [3.987, 2.076, 7.359], [8.492, 9.428, 5.893], [9.299, 6.184, 11.135], [1.801, 4.7, 11.656], [3.354, 6.667, 10.099], [10.176, 1.91, 10.496], [5.31, 1.259, 6.99], [0.48, 10.253, 5.335], [3.613, 2.074, 10.055], [3.064, 2.584, 8.557], [1.211, 10.199, 9.748], [4.472, 7.716, 12.146], [2.675, 5.5, 9.192], [2.972, 7.306, 11.573], [8.711, 6.032, 12.655], [4.369, 7.24, 20.389], [8.396, 10.113, 14.46], [1.976, 9.32, 22.881], [1.546, 2.461, 16.306], [7.281, 1.11, 19.35], [2.794, 7.823, 18.615], [8.975, 9.32, 22.879], [5.799, 8.862, 20.593], [0.27, 6.2, 19.083], [3.726, 8.994, 24.693], [0.407, 3.956, 18.846], [7.078, 4.51, 16.574], [1.609, 9.973, 19.818], [1.972, 1.348, 22.679], [10.185, 2.892, 17.308], [8.8, 5.655, 18.906], [5.189, 1.806, 19.766], [5.475, 4.069, 22.879], [7.094, 4.958, 20.992], [8.976, 4.072, 22.882], [2.436, 8.202, 20.628], [7.413, 2.561, 20.736], [3.725, 1.302, 24.633], [0.224, 6.554, 24.644], [3.727, 10.433, 23.163], [5.053, 3.966, 15.237], [7.226, 6.552, 24.639], [1.977, 4.072, 22.878], [8.185, 7.42, 13.327], [6.979, 10.378, 21.036], [3.815, 9.834, 21.001], [5.559, 3.552, 20.749], [0.228, 3.742, 24.692], [0.898, 6.434, 17.224], [5.475, 7.848, 24.269], [0.224, 10.435, 23.164], [6.714, 2.682, 15.697], [7.224, 3.743, 24.694], [5.204, 1.268, 15.362], [0.225, 8.996, 24.692], [8.973, 1.349, 22.682], [2.854, 0.068, 14.63], [5.389, 10.132, 16.766], [3.65, 5.99, 16.875], [0.077, 4.821, 21.049], [8.743, 4.058, 20.228], [7.81, 7.288, 18.016], [8.975, 7.849, 24.27], [8.977, 6.6, 22.685], [3.727, 6.552, 24.641], [5.475, 2.597, 24.269], [5.473, 1.348, 22.683], [0.225, 1.302, 24.635], [1.889, 3.866, 20.537], [7.224, 8.994, 24.693], [3.725, 4.33, 21.229], [5.473, 6.596, 22.685], [0.28, 0.882, 17.684], [8.976, 2.597, 24.268], [1.974, 7.85, 24.273], [0.589, 7.652, 20.413], [4.974, 4.472, 19.032], [0.226, 5.187, 23.17], [5.476, 9.319, 22.877], [3.726, 5.186, 23.168], [7.226, 1.301, 24.64], [3.564, 0.679, 19.405], [7.226, 5.184, 23.167], [1.974, 6.6, 22.688], [1.976, 2.597, 24.265], [7.227, 10.435, 23.166], [3.725, 3.743, 24.693], [2.319, 5.543, 19.484], [3.997, 8.643, 16.274], [6.638, 1.259, 17.35], [5.412, 9.852, 18.841], [8.786, 2.01, 15.686], [1.746, 0.673, 16.189], [4.4, 0.55, 13.793], [2.434, 7.717, 16.611], [7.05, 8.829, 16.662], [9.614, 1.722, 13.14], [3.44, 0.525, 17.402], [5.733, 9.523, 14.5], [10.36, 6.182, 15.442], [8.842, 7.157, 15.913], [5.546, 5.521, 16.074], [1.303, 9.274, 17.018], [9.052, 0.015, 19.385], [2.386, 2.176, 19.772], [7.244, 7.916, 19.735], [0.063, 9.74, 18.699], [8.618, 2.701, 18.632], [9.945, 5.651, 13.643], [4.144, 6.114, 18.818], [7.332, 8.495, 14.685], [10.092, 4.486, 16.11], [9.701, 8.08, 18.31], [0.285, 0.389, 15.016], [6.958, 2.592, 13.668]]}, "structure_after_r2SCAN": {"cell_angstrom": [10.5, 10.5, 30.0], "elements": "Si O O O O Si Si O O O Si O Si O O Si Si O Si Si O O O O O O O Si O O Si O O O O O O O Si O Si Si O O Si O Si O O O O Si O O O O Si O O O Si O O Si O O Si O O Si Si Si O O O O Hf O O Hf Hf O O O O O Hf O O O O O Hf O O O Hf O O O O O O Hf O O Hf Hf Hf O O O O O Hf O O Hf Hf Hf O O Hf O O Hf O O O O Hf Hf O O Hf O Hf O Hf Hf O Hf Hf O O O O O O Nb Ta Ta O O O O Ta O Ta O O O O Ta O O Ta Nb O O O O", "tags": "1111101001001000110101010100110100111100100110101001001000011110010110111121112112111211121211222122111121221212211111122222212121221122221222221111111111111111111111111111", "positions_angstrom": [[9.403, 0.919, 14.503], [7.041, 9.154, 12.054], [2.051, 8.634, 11.609], [9.946, 9.482, 11.682], [7.515, 4.947, 12.607], [1.683, 9.349, 6.029], [9.14, 6.915, 9.684], [3.358, 4.165, 8.625], [4.925, 0.256, 5.786], [8.365, 8.265, 10.056], [9.61, 0.079, 6.213], [5.833, 0.377, 8.253], [4.154, 2.839, 11.385], [0.012, 7.313, 8.905], [5.95, 8.423, 5.457], [5.747, 9.278, 8.523], [8.626, 1.856, 10.062], [3.357, 4.207, 11.55], [7.364, 8.308, 6.301], [7.062, 3.424, 12.235], [2.105, 6.207, 7.872], [1.545, 7.22, 14.918], [8.967, 1.576, 6.035], [0.948, 3.465, 12.261], [4.511, 8.769, 7.578], [5.501, 8.8, 10.003], [7.072, 8.589, 7.884], [4.584, 9.181, 5.984], [8.061, 0.374, 10.42], [3.888, 2.063, 12.794], [1.116, 0.447, 8.334], [5.688, 3.286, 11.388], [8.209, 4.13, 6.725], [3.106, 8.949, 5.306], [6.198, 6.811, 14.856], [2.089, 6.156, 12.345], [8.088, 2.959, 11.087], [4.719, 10.265, 12.013], [8.014, 2.541, 6.957], [8.266, 6.064, 8.626], [8.403, 9.456, 11.114], [0.682, 6.831, 7.5], [0.907, 7.991, 6.422], [1.357, 0.736, 12.085], [5.466, 8.916, 11.593], [1.533, 2.036, 8.319], [0.304, 1.988, 11.991], [8.243, 2.182, 8.529], [1.398, 4.959, 10.101], [2.145, 10.183, 7.341], [6.48, 2.259, 6.549], [1.017, 9.842, 11.29], [10.131, 0.107, 7.771], [10.202, 5.732, 6.844], [5.89, 6.637, 17.753], [7.892, 6.78, 6.132], [8.597, 5.654, 7.076], [3.987, 2.076, 7.359], [8.492, 9.428, 5.893], [9.344, 6.138, 11.094], [1.826, 4.69, 11.646], [3.366, 6.662, 10.096], [10.211, 1.893, 10.464], [5.31, 1.259, 6.99], [0.48, 10.253, 5.335], [3.62, 2.066, 10.043], [3.064, 2.584, 8.557], [1.226, 10.179, 9.734], [4.491, 7.709, 12.144], [2.675, 5.5, 9.192], [2.991, 7.297, 11.571], [8.749, 5.998, 12.604], [4.444, 7.308, 20.287], [8.444, 10.094, 14.392], [2.103, 9.467, 22.722], [1.611, 2.452, 16.201], [7.389, 1.162, 19.23], [2.892, 7.843, 18.508], [9.102, 9.467, 22.72], [5.907, 8.911, 20.483], [0.327, 6.258, 18.977], [3.854, 9.141, 24.534], [0.444, 3.944, 18.801], [7.12, 4.521, 16.508], [1.778, 10.081, 19.691], [2.099, 1.494, 22.52], [10.283, 2.867, 17.22], [8.885, 5.664, 18.778], [5.323, 1.86, 19.628], [5.602, 4.215, 22.72], [7.213, 5.017, 20.834], [9.103, 4.219, 22.724], [2.559, 8.323, 20.499], [7.522, 2.615, 20.621], [3.852, 1.448, 24.475], [0.351, 6.7, 24.485], [3.854, 10.58, 23.004], [5.092, 3.945, 15.173], [7.353, 6.699, 24.48], [2.104, 4.219, 22.719], [8.234, 7.402, 13.233], [7.094, 10.435, 20.895], [3.942, 9.915, 20.879], [5.678, 3.612, 20.617], [0.355, 3.889, 24.534], [0.976, 6.41, 17.13], [5.602, 7.995, 24.11], [0.352, 10.582, 23.005], [6.772, 2.681, 15.629], [7.351, 3.889, 24.536], [5.275, 1.256, 15.267], [0.352, 9.143, 24.534], [9.1, 1.495, 22.524], [2.903, 0.033, 14.57], [5.457, 10.124, 16.662], [3.697, 5.991, 16.8], [0.197, 4.991, 20.909], [8.871, 4.075, 20.098], [7.869, 7.276, 17.895], [9.102, 7.995, 24.111], [9.104, 6.746, 22.526], [3.854, 6.699, 24.482], [5.602, 2.743, 24.11], [5.6, 1.494, 22.524], [0.352, 1.449, 24.477], [1.998, 3.935, 20.424], [7.351, 9.14, 24.535], [3.847, 4.466, 21.07], [5.6, 6.742, 22.527], [0.396, 0.865, 17.64], [9.102, 2.744, 24.11], [2.102, 7.996, 24.114], [0.66, 7.909, 20.142], [5.069, 4.492, 18.878], [0.353, 5.334, 23.011], [5.603, 9.465, 22.718], [3.853, 5.333, 23.009], [7.353, 1.448, 24.481], [3.68, 0.753, 19.268], [7.353, 5.331, 23.008], [2.101, 6.746, 22.529], [2.103, 2.744, 24.106], [7.354, 10.582, 23.007], [3.852, 3.89, 24.534], [2.369, 5.589, 19.35], [4.066, 8.637, 16.198], [6.719, 1.257, 17.241], [5.477, 9.864, 18.726], [8.86, 1.989, 15.63], [1.804, 0.656, 16.129], [4.428, 0.545, 13.723], [2.5, 7.714, 16.507], [7.12, 8.821, 16.558], [9.646, 1.701, 13.093], [3.527, 0.553, 17.282], [5.773, 9.503, 14.41], [10.424, 6.158, 15.352], [8.902, 7.132, 15.788], [5.577, 5.508, 15.996], [1.377, 9.257, 16.95], [9.161, 0.007, 19.292], [2.541, 2.277, 19.639], [7.332, 7.956, 19.6], [0.162, 9.677, 18.662], [8.697, 2.709, 18.511], [9.986, 5.591, 13.574], [4.217, 6.141, 18.742], [7.374, 8.481, 14.591], [10.142, 4.471, 16.051], [9.744, 8.077, 18.146], [0.339, 0.343, 14.957], [7.003, 2.573, 13.607]]}, "run_times": ["melt and quench of 2 cells with the learned potential PET-MAD, 64 runs (172 atoms): 3,466 to 6,627 s each on 4 vCPUs (AMD EPYC, Intel Xeon).", "r²SCAN relaxation, 128 runs (172 atoms): 137 to 808 s each on 16 vCPUs (AMD EPYC, Intel Xeon).", "HSE06 single point, 4 runs (172 atoms): 474 to 618 s each on 16 vCPUs (AMD EPYC)."]}